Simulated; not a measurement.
{"formula": "CaTi11O20", "space_group": "P-1", "property": "magnetic ground state among collinear orders", "method": {"name": "r²SCAN+U (U = 1.4 eV on Ti)", "program": "dft", "known_error": "On oxides and halides with a U in our tests, it told rightly whether a magnet has a net moment or is an antiferromagnet in 158 of 184, missed measured ordered moments by 0.3 μB on average, and gave an order to 10 of 11 that really have none. Its competing phases and elements may have used any of our builds. Put on one zero, their energies agreed within 0.13 meV per atom in nine of ten, but about one magnetic run in fifty ended in another state."}, "notes": ["The moments are spins alone, and a site's is that within a sphere whose radius is about 0.4 of its atom's shortest bond.", "A label such as Ti1 counts that element's sites, in the structure's order.", "A U can give moments to a compound with one d electron that really has none, as it does the metal SrVO₃, and VO₂, whose ions really pair."], "caution": "Some of these results are doubtful; see the notes after them.", "structure": {"cell": {"a": 7.204, "b": 7.735, "c": 13.234, "alpha": 90.58, "beta": 92.98, "gamma": 104.35}, "sites": [["Ca", "2i", 0.0729, 0.1514, 0.2334], ["Ti", "2i", 0.1376, 0.3613, 0.714], ["Ti", "2i", 0.1733, 0.5691, 0.0736], ["Ti", "2i", 0.1752, 0.4209, 0.4843], ["Ti", "2i", 0.1845, 0.284, 0.9182], ["Ti", "2i", 0.1911, 0.06, 0.5703], ["Ti", "2i", 0.1851, 0.9229, 0.9991], ["Ti", "2i", 0.2013, 0.8063, 0.4199], ["Ti", "2i", 0.4594, 0.5654, 0.2907], ["Ti", "2i", 0.4825, 0.7754, 0.6305], ["Ti", "2i", 0.4863, 0.7045, 0.8753], ["Ti", "2i", 0.4875, 0.067, 0.7952], ["O", "2i", 0.0058, 0.8371, 0.5254], ["O", "2i", 0.0037, 0.1171, 0.6717], ["O", "2i", 0.0047, 0.3938, 0.8261], ["O", "2i", -0.0032, 0.6791, 0.9729], ["O", "2i", 0.0005, 0.5537, 0.398], ["O", "2i", 0.0228, 0.0418, 0.9033], ["O", "2i", 0.3164, 0.3228, 0.6], ["O", "2i", 0.3138, 0.3785, 0.3684], ["O", "2i", 0.324, 0.6741, 0.5146], ["O", "2i", 0.319, 0.955, 0.6677], ["O", "2i", 0.3252, 0.5342, 0.9538], ["O", "2i", 0.3349, 0.4463, 0.1695], ["O", "2i", 0.3401, 0.8253, 0.0988], ["O", "2i", 0.3334, 0.8817, 0.8742], ["O", "2i", 0.3339, 0.1814, 0.0262], ["O", "2i", 0.333, 0.0526, 0.4523], ["O", "2i", 0.3393, 0.2584, 0.7968], ["O", "2i", 0.358, 0.7615, 0.3041], ["O", "2i", 0.3485, 0.584, 0.7353], ["O", "2i", 0.3807, 0.1167, 0.2344]], "relaxed_in": "r²SCAN+U (U = 1.4 eV on Ti)", "starting_structure": "a guess, made by putting other elements into another crystal's structure, and relaxing or resizing it with learned potentials"}, "values": {"magnetic_order": "antiferromagnetic", "kind_of_order_is_decided_in_this_method": false, "net_moment_μB_per_formula_unit": 0.0, "site_moments_μB": {"Ti1": [0.17, -0.17], "Ti2": [0.6, -0.6], "Ti3": [0.63, -0.63], "Ti4": [0.46, -0.46], "Ti5": [0.16, -0.16], "Ti6": [0.61, -0.61], "Ti7": [0.51, -0.51], "Ti8": [0.09, -0.09], "Ti9": [0.59, -0.59], "Ti10": [0.05, -0.05], "Ti11": [0.04, -0.04]}, "list_of_orders": [{"order": "spins opposed in none of the Ti4–Ti6 pairs at 3.01 Å, all of the Ti2–Ti4 pairs at 3.03 Å, none of the Ti5–Ti9 pairs at 3.47 Å, none at 3.72 Å, all of the Ti3–Ti5 pairs at 4.07 Å and all of the Ti2–Ti6 pairs at 4.13 Å (0.6 μB on only 6/7 of the Ti)", "energy_meV_per_magnetic_atom": -1.6}, {"order": "spins opposed in none of the Ti4–Ti6 pairs at 3.01 Å, all of the Ti2–Ti4 pairs at 3.03 Å, none of the Ti5–Ti9 pairs at 3.47 Å, all at 3.72 Å, none of the Ti3–Ti5 pairs at 4.07 Å and all of the Ti2–Ti6 pairs at 4.13 Å (0.6 μB on only 6/7 of the Ti)", "energy_meV_per_magnetic_atom": -1.4}, {"order": "spins opposed in none of the Ti4–Ti6 pairs at 3.01 Å, all of the Ti2–Ti4 pairs at 3.03 Å, all of the Ti5–Ti9 pairs at 3.47 Å, none at 3.72 Å, all of the Ti3–Ti5 pairs at 4.07 Å and all of the Ti2–Ti6 pairs at 4.13 Å (0.6 μB on only 6/7 of the Ti)", "energy_meV_per_magnetic_atom": -1.2}, {"order": "parallel spins", "energy_meV_per_magnetic_atom": 0}]}, "ground_state": {"method": "r²SCAN+U", "program": "dft", "energy_above_hull_meV_per_atom": 19}, "notes_on_the_results": {"notes": ["By their coarse meshes of k-points, the list's energies can be several meV off.", "The magnetic order is undecided, since the lowest states are too close to rank with confidence. One of them has a net moment of 5.0 μB per formula unit, and the values are for another. Spins are parallel out to 2.90 Å, and opposed in half of the Ti4–Ti6 pairs at 3.01 Å and in all of the Ti2–Ti4 pairs at 3.02 Å. That leaves out the Ti atoms with smaller moments. The pairs that O bridges at over 140° are Ti–O–Ti at 3.80 Å (170°), all parallel; Ti–O–Ti at 4.02 Å (163 to 165°), half opposed; and Ti–O–Ti at 4.11 Å (171°), all opposed.", "This is the lowest state found from 48 collinear starts. The list's distances and energies, per magnetic atom, are from rougher runs with fewer k-points, on the structure relaxed from parallel spins. The order that ends lowest has half of Ti4–Ti6 at 3.01 Å, all of Ti2–Ti4 at 3.03 Å, none of Ti5–Ti9 at 3.47 Å, none at 3.72 Å, all of Ti3–Ti5 at 4.07 Å and all of Ti2–Ti6 at 4.13 Å opposed. With the two compared states relaxed and with the full k-points, this state lies 7.4 meV per magnetic atom below parallel spins. The order that is lowest in the list ends 3.7 meV per magnetic atom above this one. In the rougher runs, an opposed order at +2.0 meV per magnetic atom has a gap in r²SCAN+U that is 0.12 eV wider than parallel spins'. The list leaves out further states, from −1.1 up. The atoms that count as magnetic here are 6/11 of the Ti.", "The electrons with a U may settle in several states, and this is the lowest that a search found in this cell."]}}